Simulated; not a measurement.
{"formula": "PbSeO4", "space_group": "I4_1/a", "property": "band gap", "method": {"name": "HSE06, without phonons or spin–orbit coupling, but for the values that name the coupling", "program": "our DFT code", "known_error": "In our tests on 56 compounds of Tl, Pb or Bi, HSE06 without spin–orbit coupling missed the measured gap by 0.5 eV on average, and was usually too wide."}, "notes": ["HSE06's band edges were sought on its k-mesh, at points where the ground state's bands lie at or near their edges, and where its own levels pointed to a narrower gap. So a place that symmetry doesn't fix is usually taken from those bands, and is only rough.", "The change that spin–orbit coupling makes to the gap is from HSE06 made self-consistent with it.", "In our tests on 16 gaps under 4 eV, HSE06 with the coupling was 0.2 eV narrower than measured on average, and it can be 1 eV narrower in an ionic crystal.", "Coordinates of k are in the reciprocal axes of the conventional cell."], "structure": {"origin_choice": 2, "cell": {"a": 5.271, "c": 12.4}, "sites": [["Pb", "4a", 0, 0.25, 0.125], ["Se", "4b", 0, 0.25, 0.625], ["O", "16f", 0.1173, 0.0168, 0.6987]], "relaxed_in": "r²SCAN", "starting_structure": "a calculated one from the Open Quantum Materials Database"}, "values": {"band_gap_eV": 4.46, "gap_type": "indirect", "valence_top_at": "near k = (0.4, 0, 0)", "conduction_bottom_at": "near k = (0.16, 0.4, 1)", "least_direct_gap_eV": 4.67, "least_direct_gap_at": "near k = (0.51, 0.07, 0.02)", "band_gap_with_spin_orbit_eV": 4.19, "least_direct_gap_with_spin_orbit_eV": 4.37}, "measured": ["Measured on PbSeO4 (P21/c): band gap 4.3 eV (powder, diffuse reflectance)."], "ground_state": {"method": "r²SCAN", "program": "our DFT code", "energy_above_hull_meV_per_atom": 11, "band_gap_eV": 3.52, "band_gap_with_spin_orbit_eV": 3.28, "magnetic_order": "none"}, "repeats": [{"of": "relaxation and ground state", "report": ["VASP relaxed PbSeO₄ again in r²SCAN, from our DFT code's structure but with its own starting spins, with VASP's own PAW files and energies of the elements. Our DFT code's values are in brackets.", "It has space group I4_1/a, with a = 5.275 Å (5.271 Å), c = 12.409 Å (12.400 Å), and no atom shifted by more than 0.003 Å within the cell.", "Formation energy: −1.032 eV per atom (−1.032).", "Volume: 14.39 Å³ per atom (14.36).", "Gap in HSE06: 4.41 eV (4.46).", "Gap in r²SCAN: 3.48 eV (3.52).", "For the gap, VASP ran HSE06 on a coarse k-mesh. Its gap is corrected by the change in our DFT code's from that mesh to the ground state's, which is under 0.01 eV."], "run_times": {"this_calculation": ["The learned potential PET-OMat, finite-difference Hessian to precondition DFT's relaxation, 2 runs (12 atoms): 10 to 12 s each on 4 vCPUs (AMD EPYC).", "Our DFT code, HSE06 single point with band energies (12 atoms, 16 k-points, bands at 3 k-points): 17 s on 16 vCPUs (Intel Xeon)."]}}], "notes_on_the_results": {"notes": ["The remaining notes are on the crystal's structure and ground state.", "The crystal lies 11 meV per atom above another structure of this formula, a measured one (COD 9014223) in space group P2_1/c."]}, "run_times": {"this_property": ["Our DFT code, HSE06 single point with band energies, 2 runs (12 atoms, 32 k-points, bands at 4 k-points): 10 to 15 s each on 16 vCPUs.", "Our DFT code, HSE06+SOC single point with band energies (12 atoms, 32 k-points, bands at 4 k-points): 73 s on 16 vCPUs (Intel Xeon).", "Together these used 26 vCPU-minutes."]}}